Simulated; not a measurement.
{"formula": "HfTiRh2Sb2", "space_group": "Pm", "property": "orbital make-up of the electronic states", "method": {"name": "r²SCAN, with Löwdin's projections of the states", "program": "our DFT code", "known_error": "In our tests on 61 crystals, our DFT code and VASP agreed within 0.05 eV on a centre and 1 point on a share nine times in ten, but another choice of orbitals often changes a share by 10 to 60% of itself, and typically moves a centre by 0.1 eV, or by 0.3 for an early metal's d and 0.7 for a metal's p."}, "notes": ["Our DFT code projects the states on free atoms' orbitals, made orthogonal by Löwdin's method, and our own script averages over energy, so counts and shares are approximate.", "A shell's centre is the mean energy of the middle 80% of its filled states, over all its element's atoms, and its marks are the means around their 10% and 90% points. Its count includes its share of the bonds, so a formally empty shell has one too.", "Energies are from the valence-band top, and states are counted down to −12 eV, or −17 for Hf 5d, Ti 3d, Sb 5s and Sb 5p. A shell may have gaps between its marks, so its centre is a mean and needn't be a level. Weight in a distant band can pull a mark far out, and the centre too.", "The shares of the highest filled and the lowest empty state are means over any states that are degenerate with them. Those within 0.3 eV can differ, since a flatter band nearby can outweigh that state.", "The rest of the states lies in shells that aren't named, such as most elements' outer s, or in no orbital, as between the atoms. Most metals' empty p shells aren't projected on, so their neighbours' counts and shares take in part of that weight.", "These states are calculated without spin–orbit coupling, which would split Hf 5d and Sb 5p."], "caution": "The crystal's structure or ground state is in some doubt; see the notes after the results.", "values": {"filled_shells": {"Hf 5d": {"electrons_per_atom": 2.9, "centre_eV": -2.47, "lower_mark_eV": -6.6, "upper_mark_eV": -0.5}, "Ti 3d": {"electrons_per_atom": 2.8, "centre_eV": -1.7, "lower_mark_eV": -4.5, "upper_mark_eV": -0.4}, "Rh 4d": {"electrons_per_atom": 8.4, "centre_eV": -2.96, "lower_mark_eV": -4.6, "upper_mark_eV": -1.4}, "Sb 5s": {"electrons_per_atom": 1.5, "centre_eV": -10.11, "lower_mark_eV": -10.7, "upper_mark_eV": -6.4}, "Sb 5p": {"electrons_per_atom": 3.6, "centre_eV": -3.49, "lower_mark_eV": -5.4, "upper_mark_eV": -0.8}}, "shares_within_0.3_eV_of_the_valence_band_top_percent": {"Ti 3d": 46, "Hf 5d": 31, "Sb 5p": 12, "Rh 4d": 5, "the rest": 5}, "shares_within_0.3_eV_of_the_conduction_band_bottom_percent": {"Ti 3d": 63, "Rh 4d": 17, "Hf 5d": 9, "Sb 5p": 8, "Sb 5s": 1, "the rest": 2}, "shares_of_the_highest_filled_state_percent": {"Ti 3d": 54, "Hf 5d": 34, "Sb 5p": 6, "the rest": 6}, "shares_of_the_lowest_empty_state_percent": {"Ti 3d": 85, "Hf 5d": 12, "Rh 4d": 1, "the rest": 2}}, "structure": {"cell": {"a": 8.75, "b": 4.378, "c": 13.124, "beta": 109.47}, "sites": [["Hf", "1a", 0, 0, 0], ["Hf", "1a", 0.2508, 0, 0.4985], ["Hf", "1a", 0.5014, 0, 0], ["Hf", "1b", 0.1243, 0.5, 0.7483], ["Ti", "1a", 0.7482, 0, 0.4968], ["Ti", "1b", 0.3766, 0.5, 0.2499], ["Ti", "1b", 0.6246, 0.5, 0.7467], ["Ti", "1b", 0.8749, 0.5, 0.2499], ["Rh", "1a", 0.1868, 0, 0.8744], ["Rh", "1a", 0.4402, 0, 0.372], ["Rh", "1a", 0.6873, 0, 0.8707], ["Rh", "1a", 0.9338, 0, 0.3731], ["Rh", "1b", 0.0637, 0.5, 0.1287], ["Rh", "1b", 0.3173, 0.5, 0.6243], ["Rh", "1b", 0.5662, 0.5, 0.128], ["Rh", "1b", 0.8075, 0.5, 0.6205], ["Sb", "1a", 0.1258, 0, 0.251], ["Sb", "1a", 0.3778, 0, 0.7489], ["Sb", "1a", 0.6263, 0, 0.2502], ["Sb", "1a", 0.8703, 0, 0.7449], ["Sb", "1b", 0.2518, 0.5, 0.0028], ["Sb", "1b", 0.5015, 0.5, 0.496], ["Sb", "1b", 0.7504, 0.5, 0.9987], ["Sb", "1b", 0.9965, 0.5, 0.4972]], "relaxed_in": "r²SCAN", "starting_structure": "a calculated one from the Open Quantum Materials Database"}, "ground_state": {"method": "r²SCAN", "program": "our DFT code", "energy_above_hull_meV_per_atom": 7, "magnetic_order": "none"}, "notes_on_the_results": {"notes": ["The remaining notes are on the crystal's structure and ground state.", "Without spin–orbit coupling, a narrow gap in r²SCAN of a compound of Sb, Te, Hg or Tl can be too wide as well as too narrow."]}, "run_times": {"this_property": ["Our DFT code, r²SCAN single point with density of states (24 atoms, 54 k-points, 455-point k-mesh for the density of states): 5.6 min on 16 vCPUs (AMD EPYC)."]}}